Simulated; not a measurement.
{"formula": "La3Rh2Zn2Si4", "space_group": "Immm", "property": "plasma frequency and Fermi velocity", "method": {"name": "r²SCAN", "program": "The DFT code and BoltzTraP2 26.3.1", "known_error": "In our tests on 28 metals, its plasma frequencies missed the measured ones by 13% in the median and were mostly too high, most of all in the magnets Fe and FeSn, at 1.7 and 2.6 times the measured."}, "notes": ["BoltzTraP2 interpolated the bands from 2932 irreducible k-points. The sums over the Fermi surface are at 300 K, without spin–orbit coupling. The plasma frequency is Drude's, unscreened. All electrons are taken to have one mean free path λ, which isn't calculated. Correlations that make electrons heavier are left out."], "structure": {"cell": {"a": 4.173, "b": 4.233, "c": 25.262}, "sites": [["La", "2a", 0, 0, 0], ["La", "4j", 0.5, 0, 0.1445], ["Rh", "4j", 0.5, 0, 0.4047], ["Zn", "4i", 0, 0, 0.2496], ["Si", "4i", 0, 0, 0.4522], ["Si", "4j", 0.5, 0, 0.3093]], "relaxed_in": "r²SCAN", "starting_structure": "a calculated one from the Open Quantum Materials Database"}, "values": {"plasma_frequency_eV": 3.43, "rms_fermi_velocity_1e5_m_per_s": 4.15, "resistivity_times_mean_free_path_1e-16_ohm_m2": 19.0, "lowest_plasma_frequency_eV": 2.95, "highest_plasma_frequency_eV": 4.16, "resistivity_times_mean_free_path_along_best_axis_1e-16_ohm_m2": 14.4, "resistivity_times_mean_free_path_along_worst_axis_1e-16_ohm_m2": 24.3}, "ground_state": {"method": "r²SCAN", "program": "dft", "energy_above_hull_meV_per_atom": 90, "magnetic_order": "none"}, "notes_on_the_results": {"notes": ["The plasma frequency is 4.16 eV along a, 3.05 along c and 2.95 along b, with a root mean square of 3.43. On their own k-mesh, these sums have 0.53 states per eV and atom at the Fermi level.", "The resistivity times λ is 14.4 × 10⁻¹⁶ Ω m² along a, 21.3 along b and 24.3 along c, with a harmonic mean of 19.0."]}, "run_times": {"this_property": ["r²SCAN single point with band energies, 10 runs (11 atoms, 200 k-points): from 6 s (bands at 75 k-points) to 53 s (bands at 1,149 k-points) on 16 vCPUs, summing to 4.5 min.", "BoltzTraP2, band interpolation and Boltzmann transport, 5 runs (11 atoms, 7 bands): from 2 s (75 irreducible k-points) to 48 s (2,932 irreducible k-points) on 4 vCPUs (AMD EPYC), summing to 64 s.", "Together these used 75 vCPU-minutes."]}}